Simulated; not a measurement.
{"step": "COOH* → CO* + OH*", "face": "CsCl-type RuSi(110)", "about": "Part of a network of reactions for the thermal atomic layer deposition of RuSi on itself. The slab was cut from the crystal at rev-vdW-DF2's lattice (a = 2.931 Å), and is 6.3 Å thick, with its lowest 50% of atoms held and Ru and Si outermost. In rev-vdW-DF2 it had the lowest surface energy of 8 endings of 5 low-index faces that aren't polar, each in its smallest cell, at chemical potentials midway between those of the film's equilibria with its two neighbouring solids. In rev-vdW-DF2's tests of this slab with Cl, CO and an adatom, a finer k-mesh than the energies' moved an energy of adsorption by up to 0.03 eV (1.5%), a wider cell (where the site was the same) by 0.02 eV (1.1%), and more held layers by 0.04 eV (2.2%), where the percentages are of those energies' mean size. The film is taken to be this form of the crystal, though it may grow in another, or be amorphous.", "method": "Plane-wave PAW DFT in our DFT code. rev-vdW-DF2 made the structures and vibrations, from starts that learned potentials proposed, and r²SCAN+rVV10, optB88-vdW and RPBE are single points on those structures. optB88-vdW is close kin to rev-vdW-DF2, so their agreement shows little, and RPBE has no dispersion, so it binds large fragments too weakly. A star marks what is adsorbed. Each fragment is alone in its cell on a clean face, where a film that grows is crowded and rough. Energies are electronic, with no zero-point energy unless they say so. The slab is Ru32Si32, with its lowest 32 atoms held, in a cell of 0.97 nm² by 22.5 Å, with a dipole correction. Its k-mesh is 2×2 shifted for structures and 3×3 for energies, which are extrapolated from a Gaussian smearing of 0.2 eV. Each energy had a search for lower electronic states. rev-vdW-DF2's also tested for a magnet, and the other methods have spin only where it found one. Wavenumbers are with the slab held still, so by the reduced mass the stretch of a bond to one of its atoms is too low, by up to about half where that atom is much the lighter. Reactants and products are each at their lowest found, and apart, from runs that aren't among those timed here. Atoms count as bonded within 1.22 times the sum of their covalent radii plus 0.1 Å, and hollows of different stacking aren't told apart.", "search": "The learned potential PET-MAD began 18 scans and 40 guesses with the bonds half made, and refined the lowest, which it also tried at 24 other places. Another learned potential climbed from 32 copies of the lowest tops. DFT tried 2 of the lowest paths, and a lower one may exist. Moves between sites and conformers are taken to be faster than the step. One calculator jumped between all these structures, which is the likely cause of any warning on its trajectory's energy.", "known_errors": ["Against 15 barriers of small molecules on Ru, Rh, Ir and NiAl, derived from measurements (three are those of functionals that match molecular beams, one of them RPBE), the mean absolute error was 0.41 eV (46% of the mean size) in rev-vdW-DF2, 0.50 (55%) in r²SCAN+rVV10, 0.35 (39%) in optB88-vdW and 0.16 (18%) in RPBE. On average rev-vdW-DF2 put the 7 from the gas 0.56 eV (77%) too low, the 5 splittings on the surface 0.29 eV (31%) too low and the 3 recombinations 0.28 eV (22%) too high. In rev-vdW-DF2, 29 differences between them of over 0.2 eV (0.87 on average) were 58% off, and 86% had the right sign. So rev-vdW-DF2 missed our pass mark (0.2 eV and 25%, with differences under 50% off and 85% right in sign). RPBE met it. Trends between faces are barely tested. No measured case had a halogen, a precursor or a large ligand, or was on Mo or a silicide.", "A random 162 steps were searched again on PET-MAD alone, about three times as hard and from another seed. In rev-vdW-DF2 its top was over 0.1 eV lower (about 14% of a typical barrier) in 24, and that much higher in 11. Only 10 of the lower ones were converged saddles that lead to the products, and those were at most 0.5 eV lower.", "As a test of the program alone, VASP made r²SCAN+rVV10 single points on the same structures for 1099 steps of smaller fragments without spin. Its barriers differed from our DFT code's by a mean 0.004 eV (0.6% of their mean size), and by at most 0.03."], "outcome": "The top is a saddle that was converged on DFT's forces, with a negative curvature along its mode. DFT relaxations from its two sides gave the structures before and after it. Those could stop at 0.05 eV/Å, so either may be a shelf and no true minimum.", "top_above_the_reactants_eV": {"rev-vdW-DF2": 0.35, "r²SCAN+rVV10": 0.37, "optB88-vdW": 0.36, "RPBE": 0.36, "range": "0.02 eV, 6% of their mean size (0.02 eV without RPBE)"}, "reaction_energy_eV": {"rev-vdW-DF2": -0.9, "r²SCAN+rVV10": -0.93, "optB88-vdW": -1.04, "RPBE": -1.09, "range": "0.19 eV, 19% of their mean size (0.14 eV without RPBE)", "signs": "agree"}, "rates": {"about": "By transition-state theory, at kT/h over the highest in free energy of the top and the two sides, with no tunnelling, diffusion or count of equivalent paths. Where two fragments meet, a constant is per site, and is to be multiplied by both coverages. The adsorbate's atoms vibrate harmonically on a rigid slab, with imaginary modes and those under 50 cm⁻¹ raised to that, which understates the entropy of what is loosely bound.", "°C": [200, 300, 400], "forward": {"rev-vdW-DF2_zero_point_change_to_the_top_eV": -0.09, "rev-vdW-DF2_prefactor_over_the_top_at_300_°C_per_s": "2.9e+13", "log10_rate_constant_per_s": {"rev-vdW-DF2": [10.6, 11.1, 11.6], "r²SCAN+rVV10": [10.4, 11.0, 11.5], "optB88-vdW": [10.5, 11.1, 11.5], "RPBE": [10.5, 11.1, 11.5], "range": [0.2, 0.1, 0.1], "range_without_RPBE": [0.2, 0.1, 0.1]}}, "backward": {"rev-vdW-DF2_zero_point_change_to_the_top_eV": -0.01, "rev-vdW-DF2_prefactor_over_the_top_at_300_°C_per_s": "1.3e+12", "log10_rate_constant_per_s": {"rev-vdW-DF2": [-1.1, 1.2, 2.8], "r²SCAN+rVV10": [-1.6, 0.8, 2.5], "optB88-vdW": [-2.7, -0.1, 1.7], "RPBE": [-3.3, -0.6, 1.3], "range": [2.2, 1.8, 1.5], "range_without_RPBE": [1.6, 1.3, 1.1]}}}, "in_rev-vdW-DF2": {"apart": {"COOH*": "O to 1 Si; C to 1 Ru", "CO*": "C to 1 Ru", "OH*": "O to 1 Si"}, "along_the_path": {"before": {"eV_against_the_top_on_the_structures_mesh": -0.1, "parting_C2–O3_Å": 1.44, "bonded": "C to 1 Ru"}, "top": {"eV_against_the_top_on_the_structures_mesh": 0.0, "parting_C2–O3_Å": 1.78, "bonded": "C to 1 Ru; O to 1 Ru"}, "after": {"eV_against_the_top_on_the_structures_mesh": -0.51, "parting_C2–O3_Å": 2.96, "bonded": "C to 1 Ru; O to 1 Ru"}}, "at_the_top": {"bonds_to_the_slab_Å": {"C2–Ru(s)": [2.04], "O3–Ru(s)": [2.17]}, "own_bonds_Å": {"O1–C2": 1.17, "C2–O3": 1.78, "O3–H4": 0.98}, "bader_charge_e": -0.51, "bader_charges_e": {"O1": -1.13, "C2": 1.05, "O3": -0.97, "H4": 0.54}, "work_function_eV": {"clean": 5.14, "with_it": 5.29}, "d_band_centre_of_the_bonded_atoms_when_clean_eV": -1.33, "largest_move_of_a_slab_atom_Å": 0.15, "wavenumbers_cm-1": "260i 58 117 146 289 339 411 476 595 881 1870 3591", "structure_Å": "O1 0.00 0.00 3.05; C2 -0.39 -0.23 1.97; O3 -1.61 -1.53 2.00; H4 -1.34 -2.17 2.68; Ru(s) -0.21 0.18 -0.02; Ru(s) -1.82 -2.16 -0.06"}}, "run_times": ["a search for a fragment's poses with the learned potential PET-MAD (68 atoms): 488 s on 16 vCPUs (AMD EPYC).", "a search for a step's saddles with the learned potential PET-MAD (68 atoms): 966 s on 16 vCPUs (AMD EPYC).", "rev-vdW-DF2 search for a saddle and its ends in our DFT code, with the learned potential PET-MAD choosing the steps (68 atoms): 449 s on 16 vCPUs (AMD EPYC).", "rev-vdW-DF2 relaxation of a slab in our DFT code (64 atoms): 22 s on 16 vCPUs (AMD EPYC).", "rev-vdW-DF2 single point on a slab in our DFT code, with a search for lower electronic states, 3 runs (64 to 68 atoms): 13 to 233 s each on 16 vCPUs (AMD EPYC).", "r²SCAN+rVV10 single point on a slab in our DFT code, with a search for lower electronic states, 2 runs (64 to 68 atoms): 57 to 130 s each on 16 vCPUs (AMD EPYC).", "optB88-vdW single point on a slab in our DFT code, with a search for lower electronic states, 2 runs (64 to 68 atoms): 25 to 47 s each on 16 vCPUs (AMD EPYC).", "RPBE single point on a slab in our DFT code, with a search for lower electronic states, 2 runs (64 to 68 atoms): 15 to 39 s each on 16 vCPUs (AMD EPYC).", "searches for saddles and their ends with a learned potential, and not DFT (68 atoms): 20 s on one shared H100.", "rev-vdW-DF2 force constants of an adsorbate by finite differences in our DFT code (68 atoms): 429 s on 16 vCPUs (AMD EPYC)."]}